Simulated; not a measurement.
{"formula": "LaYPt10", "space_group": "Pmmm", "property": "optical response and colour of a metal", "method": {"name": "r²SCAN", "program": "dft", "known_error": "In our tests on 21 metals, its reflectance near 633 nm missed the measured one by 4 percentage points in the median, but by 19 to 28 in copper, TiN and AuAl₂, and in an earlier test by 38 in VN."}, "notes": ["The spectrum is that of independent particles, without local fields or spin–orbit coupling. The free electrons' damping isn't calculated, but taken as 0.1 eV. The transitions between bands are smeared by 0.1 eV, and their lifetimes, which would smooth peaks and dips, are left out.", "A reflectance is a flat surface's at normal incidence, and the colour is that of its mirror reflection in daylight. They and ε are means over polarisations. The film is free-standing and has that mean ε, and the sunlight is AM1.5G. The sphere is far smaller than the wavelength, and a value for a range is a mean over photon energy.", "r²SCAN misplaces the f levels of La, so the transitions from or to them are unreliable.", "The lowest plasmon is taken as the first energy at which ε₁ rises through zero with an ε₂ under 2, or under 5 if that zero is sharp. The strongest peak of energy loss can lie far higher. Over 8 eV ε₁ often grazes zero, so the plasmon can be many eV wide, and another zero could have counted. Its energy hasn't been tested against measurement."], "structure": {"cell": {"a": 4.419, "b": 5.362, "c": 9.296}, "sites": [["La", "1a", 0, 0, 0], ["Y", "1g", 0, 0.5, 0.5], ["Pt", "1d", 0.5, 0, 0.5], ["Pt", "1f", 0.5, 0.5, 0], ["Pt", "2q", 0, 0, 0.3374], ["Pt", "2r", 0, 0.5, 0.1715], ["Pt", "4v", 0.5, 0.2512, 0.253]], "relaxed_in": "r²SCAN", "starting_structure": "a calculated one from the Alexandria database"}, "values": {"unscreened_plasma_energy_of_free_electrons_eV": 4.92, "least_unscreened_plasma_energy_over_polarisations_eV": 4.25, "polarisation_of_plasmon_and_onset": "along a", "lowest_plasmon_eV": 22.15, "interband_onset_eV": null, "reflectance_percent": {"450 nm": 59, "550 nm": 65, "633 nm": 64, "650 nm": 64}, "permittivity_at_633_nm": {"ε1": -7.3, "ε2": 24}, "interband_ε2": {"0.5 eV": 59, "0.75 eV": 41, "1 eV": 52, "1.25 eV": 39, "1.5 eV": 30, "2 eV": 24, "3 eV": 14, "5 eV": 7.1}, "plasmonic_quality_−ε1/ε2_at_633_nm": 0.3, "colour_CIELAB": {"L*": 84, "a*": -2, "b*": 4, "C*": 5}, "sunlight_absorbed_by_an_opaque_piece_percent": 34, "daylight_through_a_10_nm_film_percent": 20, "width_of_hyperbolic_range_eV": 0.0, "absorption_of_a_small_sphere_in_water_um2_per_um3": {"400 to 700 nm": 14, "700 to 1350 nm": 4.0}, "mean_interband_ε2_from_800_to_2500_nm": 43}, "ground_state": {"method": "r²SCAN", "program": "dft", "energy_above_hull_meV_per_atom": 1, "magnetic_order": "none"}, "notes_on_the_results": {"notes": ["The free electrons' plasma energy is 4.92 eV (6.0 along a, 4.3 along b and 4.2 along c). The plasmon is given for light polarised along a, where the crystal conducts best. That polarisation's ε₁ first rises through zero at 6.66 eV, but with an ε₂ of 3.2 that is too damped to count as a plasmon. With such a loss a zero counts only if its width is under a fifth of its energy, and this one's width is 2.75 eV. The lowest zero that is sharp, or has little loss, is the plasmon at 22.15 eV.", "For light polarised along a, the ε₂ of the transitions between bands is already over 1 at 0.3 eV, the lowest energy that is looked at, so no onset is given. A clear window, in which it stays under 1 just above the plasmon, is looked for only where the plasmon lies under 5 eV.", "At 633 nm, by axis, ε is −21 + 23i along a, −0.54 + 25i along b and −0.22 + 25i along c. Depending on the polarisation, it reflects 76% along a, 58% along b and 57% along c, a contrast of 18 points by the unrounded values.", "The absorption of a small sphere of it in water has no strong, clear peak between 0.5 and 5 eV, but rises to 76 μm² per μm³ by 5 eV. The sphere's plasmon needs ε₁ near −3.5 and a small ε₂.", "From 6.66 eV to 7.59 eV, ε₁ is negative for one polarisation and positive for another, and that is the widest of several such stretches. But to count as hyperbolic it has to be larger in size than ε₂ in both, and no such range is 0.05 eV wide. Within that stretch it comes nearest at 6.83 eV, where ε is 0.48 + 3.3i along a, −0.60 + 4.3i along b and −0.38 + 4.4i along c."]}, "run_times": {"this_property": ["r²SCAN single point with independent-particle optics (12 atoms, 280 k-points, 140-point k-mesh for the optics, 235 bands, k·p interpolation between the k-points): 8.1 min on 4 vCPUs (AMD EPYC)."]}}